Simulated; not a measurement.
{"material": "YIr on O-terminated diamond(001)", "family": "contacts to diamond", "design": {"semiconductor": "diamond", "face": "(001)", "contact": "YIr", "termination": "O"}, "name": "YIr on O-terminated diamond(001)", "semiconductor": "diamond", "semiconductor_face": "(001)", "contact": "YIr", "contact_structure": "relaxed from COD 1523282", "contact_space_group": "Pm-3m", "spin": "none, so any magnetic order is left out", "terminating_element": "O", "segregated_element": null, "method": "Periodic cells of alternating semiconductor and contact, each with two interfaces and its own orientation of the contact, which takes the strain. The learned potential PET-MAD chose each cell's endings and arrangement. Our DFT code then relaxed all but the semiconductor's middle in r²SCAN (PAW, 480 eV). A barrier joins r²SCAN's Fermi level to the bulk's HSE06 band edges through the electrostatic potential in that middle, with spin–orbit coupling in the valence edge. It and the interface energy are means of the cell's two interfaces. The interface energy is against the bulk semiconductor and the strained contact, whose strain energy is the learned potential's, at the chemical potentials given, which are in the middle of any range that is left free, and against the pure element for any added atoms. That with no reservoir has each cell at the potentials that favour it least, of those that the two crystals allow. A relaxation has settled once its forces are under 0.12 eV/Å and the next step promises under 0.03 eV, or once they are under 0.35 eV/Å and two steps have gained under 0.03 eV.", "check_against_measurements": {"summary": "This method failed its comparison with measurements on such contacts. Against published hole barriers of 38 contacts on bare or terminated diamond, it was 0.62 eV off (root mean square), and 0.31 eV too high on average. The difference between two contacts or terminations was 0.66 eV off, which ties with the 0.67 eV of predicting none. Compounds and interface energies are unchecked. That comparison came before terminated faces were made to keep their order, and a rerun of most of those cases was no better. The calculated gap is 5.30 eV, against a measured 5.47 (as quoted by Baumann and Nemanich, Journal of Applied Physics 83, 2072, 1998). So these values are this method's, and aren't known to be a real contact's.", "properties": {}}, "notes": ["with one cell, the barrier is that of the arrangement found, and another search could give a different one", "the interface energy includes the added atoms' binding, against their own gas or crystal, so it can be negative", "every interface is clean and at 0 K; the search lets the outer 3 to 4 Å of each crystal mix, which for a reactive metal can take up most or all of the contact, as that may be only 11 Å thick", "the search is short and can miss the lowest arrangement, and the barriers have no image lowering or band bending", "the k-mesh is shifted to leave out the zone's centre, so states at a band's very edge aren't sampled; a negative barrier means that the Fermi level lies in the band, and its size is rough", "VASP supplied the band edges' small steps from the k-mesh to the true extrema, and the spin–orbit shift", "each face has one terminating atom for each of its outer atoms, and the search favoured arrangements that keep that layer on it under the contact"], "caution": "Some of these results are doubtful; see the notes after them.", "electron_barrier_eV": 4.81, "hole_barrier_eV": 0.49, "hse06_band_gap_eV": 5.3, "interface_energy_J_per_m2": -5.91, "interface_energy_with_no_reservoir_J_per_m2": -5.36, "values_are": "means over the cells", "cells_without_a_result": 0, "barrier_standard_error_eV": 0.52, "barrier_standard_error_is": "from the 0.52 eV by which such a contact's cells usually scatter", "chemical_potentials_against_the_elements_eV": {"C": 0.0, "Y": -0.88, "Ir": -0.88}, "cells": [{"contact_face": "(100)", "contact_strains_percent": [4.2, 4.2], "area_angstrom2": 25.4, "formula": "C92Ir8O8Y10", "electron_barrier_eV": 4.81, "hole_barrier_eV": 0.49, "interface_energy_J_per_m2": -5.91, "k_mesh": [6, 6, 1], "largest_force_eV_per_angstrom": 0.182, "relaxation_settled": true, "thickest_mixed_layer_angstrom": 0.0, "contact_atoms": 18, "contact_atoms_over_3.6_angstrom_from_the_semiconductors": 14, "structure_from_the_learned_potential": {"lattice_angstrom": [[5.035, 0.0, 0.0], [0.0, 5.035, 0.0], [-1.251, -1.262, 38.265]], "species": ["Y", "Y", "Ir", "Ir", "Y", "Y", "O", "O", "O", "O", "C", "C", "C", "C", "C", "C", "C", "C", "C", "C", "C", "C", "C", "C", "C", "C", "C", "C", "C", "C", "C", "C", "C", "C", "C", "C", "C", "C", "C", "C", "C", "C", "C", "C", "C", "C", "C", "C", "C", "C", "C", "C", "C", "C", "C", "C", "C", "C", "C", "C", "C", "C", "C", "C", "C", "C", "C", "C", "C", "C", "C", "C", "C", "C", "C", "C", "C", "C", "C", "C", "C", "C", "C", "C", "C", "C", "C", "C", "C", "C", "C", "C", "C", "C", "C", "C", "C", "C", "C", "C", "C", "C", "O", "O", "O", "O", "Y", "Y", "Ir", "Ir", "Y", "Y", "Ir", "Ir", "Y", "Y", "Ir", "Ir"], "cartesian_positions_angstrom": [[1.254, 0.009, -15.819], [3.772, 2.527, -15.784], [3.774, 0.011, -14.375], [1.256, 2.528, -14.36], [1.259, 5.036, -12.364], [3.777, 2.519, -12.222], [0.01, 1.236, -11.021], [2.505, 1.238, -11.02], [0.007, 3.8, -11.018], [2.507, 3.799, -11.02], [5.032, 0.838, -9.725], [5.031, 4.207, -9.725], [2.522, 0.835, -9.726], [2.515, 4.205, -9.728], [3.774, 1.188, -8.906], [1.26, 1.183, -8.9], [3.772, 3.864, -8.905], [1.255, 3.862, -8.899], [3.775, 2.525, -8.088], [1.256, 2.523, -8.085], [3.777, 5.044, -7.936], [1.258, 0.004, -7.931], [5.032, 2.516, -7.163], [2.515, 2.521, -7.16], [-0.0, 0.001, -7.071], [2.519, 5.04, -7.071], [-0.004, 1.272, -6.232], [2.514, 1.276, -6.227], [0.002, 3.762, -6.232], [2.518, 3.768, -6.226], [3.775, 1.277, -5.344], [1.252, 1.278, -5.34], [3.78, 3.762, -5.344], [1.257, 3.764, -5.342], [1.257, 5.038, -4.452], [3.778, 5.038, -4.461], [1.258, 2.523, -4.437], [3.778, 2.518, -4.443], [2.518, 2.518, -3.561], [2.518, 0.0, -3.561], [0.0, 2.518, -3.561], [0.0, 0.0, -3.561], [2.518, 3.777, -2.67], [2.518, 1.259, -2.67], [0.0, 3.777, -2.67], [0.0, 1.259, -2.67], [3.777, 1.259, -1.78], [3.777, 3.777, -1.78], [1.259, 1.259, -1.78], [1.259, 3.777, -1.78], [3.777, 2.518, -0.89], [3.777, 5.036, -0.89], [1.259, 2.518, -0.89], [1.259, 5.036, -0.89], [0.0, 0.0, 0.0], [0.0, 2.518, 0.0], [2.518, 0.0, 0.0], [2.518, 2.518, 0.0], [0.0, 1.259, 0.89], [0.0, 3.777, 0.89], [2.518, 1.259, 0.89], [2.518, 3.777, 0.89], [1.259, 3.777, 1.78], [1.259, 1.259, 1.78], [3.777, 3.777, 1.78], [3.777, 1.259, 1.78], [1.259, 0.0, 2.67], [1.259, 2.518, 2.67], [3.777, 0.0, 2.67], [3.777, 2.518, 2.67], [2.518, 2.518, 3.561], [2.518, 0.0, 3.561], [5.036, 2.518, 3.561], [5.036, 0.0, 3.561], [5.035, 1.26, 4.445], [5.033, 3.775, 4.445], [2.52, 3.777, 4.456], [2.521, 1.258, 4.458], [3.79, 3.777, 5.345], [1.246, 1.261, 5.341], [1.245, 3.775, 5.339], [3.792, 1.26, 5.345], [1.244, 2.517, 6.232], [3.787, 2.519, 6.234], [3.789, 5.036, 6.233], [1.246, 0.0, 6.227], [2.514, 2.518, 7.076], [2.516, 5.037, 7.074], [5.034, 2.519, 7.167], [5.038, 5.037, 7.164], [2.518, 1.259, 7.934], [2.516, 3.779, 7.935], [5.03, 3.78, 8.091], [5.03, 1.258, 8.092], [3.689, 1.259, 8.91], [1.34, 1.261, 8.903], [1.338, 3.778, 8.908], [3.689, 3.779, 8.911], [3.353, 2.522, 9.736], [1.68, 5.036, 9.735], [3.349, 5.033, 9.736], [1.684, 2.521, 9.735], [3.753, 2.509, 11.029], [3.755, 0.013, 11.028], [1.28, 0.012, 11.03], [1.28, 2.508, 11.029], [5.035, 3.779, 12.23], [2.517, 1.262, 12.372], [5.03, 1.266, 14.369], [2.515, 3.784, 14.384], [5.033, 3.784, 15.792], [2.514, 1.266, 15.827], [5.032, 1.264, 17.516], [2.515, 3.782, 17.517], [2.515, 1.262, 19.146], [5.032, 3.779, 19.127], [5.035, 1.263, 20.756], [2.518, 3.781, 20.758]]}, "structure_relaxed_in_r2scan": {"lattice_angstrom": [[5.035, 0.0, 0.0], [0.0, 5.035, 0.0], [-1.258, -1.263, 38.183]], "species": ["Y", "Y", "Ir", "Ir", "Y", "Y", "O", "O", "O", "O", "C", "C", "C", "C", "C", "C", "C", "C", "C", "C", "C", "C", "C", "C", "C", "C", "C", "C", "C", "C", "C", "C", "C", "C", "C", "C", "C", "C", "C", "C", "C", "C", "C", "C", "C", "C", "C", "C", "C", "C", "C", "C", "C", "C", "C", "C", "C", "C", "C", "C", "C", "C", "C", "C", "C", "C", "C", "C", "C", "C", "C", "C", "C", "C", "C", "C", "C", "C", "C", "C", "C", "C", "C", "C", "C", "C", "C", "C", "C", "C", "C", "C", "C", "C", "C", "C", "C", "C", "C", "C", "C", "C", "O", "O", "O", "O", "Y", "Y", "Ir", "Ir", "Y", "Y", "Ir", "Ir", "Y", "Y", "Ir", "Ir"], "cartesian_positions_angstrom": [[1.256, 0.006, -15.838], [3.774, 2.524, -15.798], [3.774, 0.006, -14.424], [1.257, 2.523, -14.384], [1.258, 5.039, -12.351], [3.776, 2.521, -12.184], [0.005, 1.234, -11.039], [2.511, 1.234, -11.041], [0.005, 3.808, -11.04], [2.511, 3.808, -11.04], [5.033, 0.828, -9.73], [5.033, 4.213, -9.729], [2.519, 0.828, -9.732], [2.519, 4.213, -9.731], [3.775, 1.183, -8.911], [1.259, 1.183, -8.909], [3.775, 3.857, -8.913], [1.259, 3.856, -8.91], [3.778, 2.521, -8.094], [1.259, 2.519, -8.097], [3.777, 5.037, -7.929], [1.258, 0.002, -7.929], [5.037, 2.516, -7.173], [2.518, 2.519, -7.172], [-0.0, 0.001, -7.075], [2.518, 5.04, -7.075], [-0.0, 1.272, -6.231], [2.515, 1.274, -6.228], [0.002, 3.764, -6.234], [2.519, 3.767, -6.232], [3.777, 1.273, -5.341], [1.256, 1.272, -5.339], [3.78, 3.763, -5.344], [1.26, 3.763, -5.343], [1.259, 5.034, -4.458], [3.776, 5.035, -4.457], [1.259, 2.519, -4.449], [3.777, 2.519, -4.448], [2.518, 2.518, -3.561], [2.518, 0.0, -3.561], [0.0, 2.518, -3.561], [0.0, 0.0, -3.561], [2.518, 3.777, -2.67], [2.518, 1.259, -2.67], [0.0, 3.777, -2.67], [0.0, 1.259, -2.67], [3.777, 1.259, -1.78], [3.777, 3.777, -1.78], [1.259, 1.259, -1.78], [1.259, 3.777, -1.78], [3.777, 2.518, -0.89], [3.777, 5.036, -0.89], [1.259, 2.518, -0.89], [1.259, 5.036, -0.89], [0.0, 0.0, 0.0], [0.0, 2.518, 0.0], [2.518, 0.0, 0.0], [2.518, 2.518, 0.0], [0.0, 1.259, 0.89], [0.0, 3.777, 0.89], [2.518, 1.259, 0.89], [2.518, 3.777, 0.89], [1.259, 3.777, 1.78], [1.259, 1.259, 1.78], [3.777, 3.777, 1.78], [3.777, 1.259, 1.78], [1.259, 0.0, 2.67], [1.259, 2.518, 2.67], [3.777, 0.0, 2.67], [3.777, 2.518, 2.67], [2.518, 2.518, 3.561], [2.518, 0.0, 3.561], [5.036, 2.518, 3.561], [5.036, 0.0, 3.561], [5.033, 1.259, 4.445], [5.033, 3.776, 4.445], [2.519, 3.776, 4.456], [2.521, 1.259, 4.454], [3.79, 3.776, 5.342], [1.246, 1.259, 5.335], [1.244, 3.775, 5.336], [3.791, 1.259, 5.342], [1.246, 2.517, 6.227], [3.791, 2.517, 6.232], [3.792, 5.036, 6.23], [1.247, -0.0, 6.225], [2.517, 2.518, 7.072], [2.518, 5.035, 7.071], [5.038, 2.516, 7.173], [5.039, 5.037, 7.171], [2.521, 1.258, 7.926], [2.52, 3.777, 7.925], [5.035, 3.777, 8.095], [5.034, 1.258, 8.099], [3.698, 1.258, 8.91], [1.339, 1.259, 8.904], [1.34, 3.776, 8.907], [3.697, 3.776, 8.91], [3.342, 2.52, 9.726], [1.692, 5.034, 9.725], [3.342, 5.033, 9.726], [1.692, 2.519, 9.726], [3.749, 2.51, 11.034], [3.749, 0.007, 11.035], [1.285, 0.007, 11.034], [1.285, 2.51, 11.035], [5.035, 3.776, 12.179], [2.517, 1.259, 12.346], [5.034, 1.26, 14.38], [2.516, 3.778, 14.42], [5.034, 3.778, 15.796], [2.516, 1.261, 15.836], [5.034, 1.261, 17.503], [2.516, 3.779, 17.505], [2.516, 1.261, 19.104], [5.034, 3.779, 19.079], [5.034, 1.261, 20.681], [2.516, 3.779, 20.679]]}}], "notes_on_the_results": {"notes": ["at hole barriers under 0.59 eV the Fermi level is inside r²SCAN's own valence band, whose holes may hold the barrier up", "the search could add or remove atoms at the chemical potentials given, as if from a reservoir, and the interface energy includes what that gained; had the two crystals been their only source, with pure elements left over, the same cells would give −5.36 J/m², or less if those elements reacted in turn"]}, "run_times": ["structure search with the learned potential PET-MAD, 3 runs (118 to 261 atoms): 566 to 1,181 s each on 16 vCPUs (Intel Xeon).", "r²SCAN relaxation in our DFT code (118 atoms): 375 s on 16 vCPUs (AMD EPYC).", "r²SCAN single point in our DFT code (118 atoms): 278 s on 16 vCPUs (AMD EPYC)."]}